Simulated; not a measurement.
{"formula": "Ca4PdIn", "space_group": "C2/c", "property": "Bader charges", "method": {"name": "r²SCAN, with Bader's analysis of the density", "program": "our DFT code", "known_error": "In our tests on over 100 crystals, our DFT code's and VASP's mean charges of an element differed by 0.01 e in the median, and by about 0.3 e at most, in perchlorates, where our DFT code's match a calculation with all the electrons."}, "notes": ["A Bader charge is not an oxidation state: in a salt it's usually smaller, and in an alloy it also counts how the atoms share the space.", "Our own script averages the atoms' charges, and gives any maximum of the density on a bond between two like atoms of a non-metal or metalloid to those atoms.", "Electrons between the atoms, as in an electride, count as an atom's unless the density has a maximum there."], "structure": {"cell": {"a": 9.228, "b": 13.995, "c": 6.06, "beta": 110.76}, "sites": [["Ca", "8f", 0.116, 0.1712, 0.0627], ["Ca", "8f", 0.2063, 0.4281, 0.3496], ["Pd", "4e", 0, 0.0015, 0.25], ["In", "4e", 0, 0.6318, 0.25]], "relaxed_in": "r²SCAN", "starting_structure": "a calculated one from the Alexandria database"}, "values": {"mean_charges_e": {"Ca": 1.21, "Pd": -2.03, "In": -2.8}, "mean_basin_volumes_Å3": {"Ca": 18.7, "Pd": 39.9, "In": 68.2}}, "ground_state": {"method": "r²SCAN", "program": "our DFT code", "energy_above_hull_meV_per_atom": 56, "magnetic_order": "none"}, "run_times": {"this_property": ["Our DFT code, r²SCAN single point with Bader charges (12 atoms, 288 k-points): 18 s on 16 vCPUs (AMD EPYC)."]}}